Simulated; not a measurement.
{"formula": "PbO", "space_group": "Pbcm", "property": "Seebeck coefficient against doping and temperature", "of": {"carriers": "holes"}, "method": {"name": "Boltzmann equation at a constant relaxation time, on HSE06's bands with spin–orbit coupling, as our own script fitted them to its levels and r²SCAN's", "program": "The DFT code and BoltzTraP2 26.3.1"}, "notes": ["BoltzTraP2 interpolated the bands from 416 k-points that symmetry leaves distinct, and misses further points near the edges by about 2 meV.", "Each mass is that of one parabolic band with as many holes and the same conductivity or Seebeck coefficient.", "The values without an axis are for grains of all orientations side by side.", "While one sign of carrier conducts, the coefficient depends on how the relaxation time changes with energy, and not on its length. The second set of values has scattering in proportion to the density of states, which in doped crystals missed measurements by more, nearly always falling short, and sometimes had the wrong sign.", "Doping only moves the Fermi level in the static crystal's bands, which is crude at 10²¹ per cm³. Phonon drag and polarons are left out, and whether the crystal can be so doped or so heated isn't calculated.", "The remaining notes are on the crystal's structure and ground state.", "The crystal's relaxation began in space group Pca2_1 with 8 atoms in the primitive cell, and ended within 0.03 Å of the higher symmetry of space group Pbcm.", "The gap in r²SCAN+rVV10 is typically 20 to 30% too narrow, by our tests.", "With spin–orbit coupling a gap in r²SCAN+rVV10 is usually too narrow, so it needn't be nearer the real one than the gap without."], "caution": "Some of these results are doubtful; see the notes after them.", "values": {"net_doping_per_cm3": [1e+18, 1e+19, 1e+20, 1e+21], "seebeck_coefficient_microvolt_per_K": {"300 K": [736, 538, 339, 146], "600 K": [806, 608, 410, 213], "900 K": [846, 648, 449, 252]}, "seebeck_coefficient_with_scattering_by_density_of_states_microvolt_per_K": {"300 K": [711, 513, 314, 115], "600 K": [772, 574, 375, 180], "900 K": [814, 616, 418, 223]}, "seebeck_coefficient_by_axis_microvolt_per_K": {"a": {"300 K": [720, 522, 323, 127], "600 K": [780, 581, 383, 186], "900 K": [818, 620, 421, 225]}, "b": {"300 K": [741, 543, 344, 148], "600 K": [801, 603, 404, 205], "900 K": [830, 632, 434, 234]}, "c": {"300 K": [792, 594, 396, 201], "600 K": [868, 670, 471, 268], "900 K": [898, 700, 501, 300]}}, "conductivity_over_relaxation_time_1e18_per_ohm_m_s": {"300 K": [0.0077, 0.077, 0.78, 8.7], "600 K": [0.0085, 0.085, 0.86, 8.8], "900 K": [0.0086, 0.086, 0.86, 8.6]}, "conductivity_over_relaxation_time_by_axis_1e18_per_ohm_m_s": {"a": {"300 K": [0.014, 0.14, 1.4, 14], "600 K": [0.013, 0.13, 1.3, 12], "900 K": [0.011, 0.11, 1.1, 11]}, "b": {"300 K": [0.0062, 0.062, 0.63, 7.2], "600 K": [0.007, 0.07, 0.7, 7.1], "900 K": [0.0067, 0.067, 0.67, 6.6]}, "c": {"300 K": [0.0033, 0.033, 0.34, 4.8], "600 K": [0.006, 0.06, 0.61, 7.1], "900 K": [0.0079, 0.079, 0.8, 8.6]}}, "fermi_level_below_the_valence_band_top_eV": {"300 K": [-0.16, -0.1, -0.04, 0.05], "600 K": [-0.36, -0.24, -0.12, 0.01], "900 K": [-0.59, -0.41, -0.23, -0.03]}, "conductivity_mass_in_electron_masses": {"300 K": [3.7, 3.7, 3.6, 3.2], "600 K": [3.3, 3.3, 3.3, 3.2], "900 K": [3.3, 3.3, 3.3, 3.3]}, "seebeck_mass_in_electron_masses": {"300 K": [6.5, 6.5, 6.5, 5.9], "600 K": [5.6, 5.6, 5.6, 5.4], "900 K": [5.1, 5.1, 5.1, 5.0]}, "highest_power_factor_over_relaxation_time_1e10_W_per_m_K2_s": {"300 K": 19, "600 K": 40, "900 K": 55}, "doping_at_that_power_factor_per_cm3": {"300 K": 1e+21, "600 K": 1e+21, "900 K": 1e+21}, "seebeck_coefficient_at_that_power_factor_microvolt_per_K": {"300 K": 146, "600 K": 213, "900 K": 252}, "gap_of_these_bands_eV": 2.85}, "structure": {"cell": {"a": 5.93, "b": 5.508, "c": 4.706}, "sites": [["Pb", "4d", 0.2298, 0.0109, 0.25], ["O", "4d", 0.1329, 0.407, 0.25]], "relaxed_in": "r²SCAN+rVV10", "starting_structure": "a calculated one from the Materials Project"}, "ground_state": {"method": "r²SCAN+rVV10", "program": "dft", "energy_above_hull_meV_per_atom": 0, "magnetic_order": "none"}, "notes_on_the_results": {"notes": ["The bands are r²SCAN's, corrected by a fit to HSE06's own levels at 49 k-points. Near the edges the fit misses a point that is left out of it by about 5 meV, on average.", "The bands have a gap of 2.85 eV, against a gap of 2.36 eV in r²SCAN with spin–orbit coupling.", "Within 0.3 eV of their top, the valence bands have maxima at Γ (one valley), at the zone-boundary point k = (0.5, 0, 0) (one valley, 0.08 eV lower) and at a point near k = (0, 0.37, 0) (2 valleys, 0.18 eV lower). Here k is in the reciprocal axes of the conventional cell. Valleys with a barrier of under 15 meV between them count as one.", "The highest power factor is sought among the dopings of 10¹⁷ to 10²¹ per cm³ that give the coefficient the carriers' own sign, and leave the Fermi level within 0.5 eV of the gap. At 300, 600 and 900 K it is still rising at one of those limits."], "on_the_method": {"known_error": "In our only tests with gaps over 1 eV in r²SCAN, on three oxides and TiCoSb, whose gaps reach 2.2 eV, it fell short of all 14 measured coefficients, typically by a third."}}, "run_times": {"this_property": ["r²SCAN single point, 2 runs (8 atoms): 5 s (72 k-points) and 8 s (240 k-points) on 4 vCPUs (AMD EPYC 9R45).", "r²SCAN single point with band energies, 3 runs (8 atoms, 72 k-points): from 6 s (bands at 15 k-points) to 11 s (bands at 91 k-points) on 4 vCPUs, summing to 27 s.", "r²SCAN single point with band energies (8 atoms, 72 k-points, bands at 49 k-points): 4 s on 16 vCPUs (AMD EPYC).", "r²SCAN+SOC single point with band energies, 7 runs (8 atoms, 72 k-points): from 7 s (bands at 14 k-points) to 30 s (bands at 125 k-points) on 16 vCPUs (AMD EPYC), summing to 2.0 min.", "r²SCAN+SOC single point with band energies (8 atoms, 72 k-points, bands at 12 k-points): 19 s on 4 vCPUs (AMD EPYC).", "Gaussian-process model of a hybrid's correction to the bands, 3 runs: 1 to 2 s each on 4 vCPUs (AMD EPYC), summing to 5 s.", "HSE06+SOC single point with band energies, 2 runs (8 atoms, 36 k-points, light settings): 76 s (bands at 16 k-points) and 1.8 min (bands at 21 k-points) on 16 vCPUs (AMD EPYC).", "BoltzTraP2, band interpolation and Boltzmann transport (8 atoms, 8 bands, 416 irreducible k-points): 13 s on 4 vCPUs (AMD EPYC).", "BoltzTraP2, band interpolation and search for valleys (8 atoms, 8 bands, 416 irreducible k-points): 11 s on 4 vCPUs (AMD EPYC).", "Together these used 88 vCPU-minutes."]}}